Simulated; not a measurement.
{"formula": "HoPt3", "space_group": "Pm-3m", "property": "relaxed structure and ground state", "method": {"name": "LAK", "program": "VASP 6.6.1", "in_general": "The crystal is relaxed with density functional theory in VASP, a plane-wave PAW code, using LAK, a meta-GGA functional, with spin. DFT starts from a learned potential's guess (PET-MAD or PET-OMat) where that lies near the starting structure, and from the starting structure too where the guess goes far. A few collinear magnetic orders are tried wherever a moment survives, and the relaxation keeps the starting symmetry unless such an order lowers it. All this is at 0 K, for perfectly ordered crystals, without zero-point energy, spin–orbit coupling, a Hubbard U or long-range dispersion forces. VASP gives the energies, forces and stresses, and our own optimiser moves the atoms and the cell, with the stress corrected for the finite cutoff.", "caveats": ["Holding 4f in the core can leave false steps in formation energy against La and Lu, which keep it in the valence. We haven't measured them in LAK. A frozen 4f shell overstates the lanthanides' contraction. In our r²SCAN tests against measured cells, insulators' volumes were typically 2% too large with Pr or Nd and 1 to 2% too small with Dy to Tm, against 0.5% too large with Y, La or Lu.", "Our PAW files hold the 4f electrons of Ho in the core, as those of a trivalent ion, so its 4f moments and levels are left out unless a method treats that shell by name."]}, "notes": ["Ho is calculated as trivalent, with its 4f electrons held in the core, so their moment and levels are left out.", "Holding 4f in the core can leave false steps in formation energy against La and Lu, which keep it in the valence. We haven't measured them in LAK. A frozen 4f shell overstates the lanthanides' contraction. In our r²SCAN tests against measured cells, insulators' volumes were typically 2% too large with Pr or Nd and 1 to 2% too small with Dy to Tm, against 0.5% too large with Y, La or Lu."], "values": {"volume_Å3_per_atom": 17.8, "density_g_per_cm3": 17.5, "formation_energy_eV_per_atom": -1.064, "band_gap_eV": 0.0, "magnetic_order_without_4f_moments": "none"}, "structure": {"cell": {"a": 4.145}, "sites": [["Ho", "1a", 0, 0, 0], ["Pt", "3c", 0, 0.5, 0.5]], "relaxed_in": "LAK", "starting_structure": "a measured one from the Crystallography Open Database", "before_relaxation": {"space_group": "Pm-3m", "cell": {"a": 4.058}, "sites": [["Ho", "1a", 0, 0, 0], ["Pt", "3c", 0, 0.5, 0.5]]}}, "measured": ["Measured at an unlisted temperature: a = 4.058 Å (Moriarty et al., Acta Crystallographica 19, 285, 1965; COD 2310228). The relaxed volume is 6.6% larger."], "notes_on_the_results": {"notes": ["Relaxed HoPt₃: space group Pm-3m, 4 atoms in the primitive cell, 17.80 Å³ per atom, 17.50 g/cm³", "Neighbours: Ho has 12 Pt at 2.93 Å [cuboctahedron]. Pt has 4 Ho at 2.93 Å and 8 Pt at 2.93 Å [cuboctahedron].", "Formation energy: −1.064 eV per atom, from hcp Ho (space group P6_3/mmc, with weak ferromagnetic 5d moments in LAK) and fcc Pt (space group Fm-3m, ferromagnetic in LAK, unlike the real metal).", "Magnetism: no moments. No lower state came from starting with parallel spins. Ho's 4f moment is left out, since its 4f electrons are held in the core.", "Band gap (LAK): none, so it is a metal. The density of states at the Fermi level, averaged over about 0.1 eV, is 0.74 per eV per atom."]}, "run_times": {"this_calculation": ["VASP, LAK single point, 3 runs (4 atoms, light settings): from 30 s (5×5×5 k-mesh, spin-polarised) to 86 s (500 k-points, spin-polarised) on 4 vCPUs (AMD EPYC), summing to 2.5 min.", "The learned potential PET-OMat, finite-difference Hessian to precondition DFT's relaxation, 2 runs (4 atoms): 8 to 9 s each on 4 vCPUs (AMD EPYC).", "VASP, LAK relaxation, 2 runs (4 atoms): 1.9 min (250 k-points, 4 steps) and 3.4 min (1,458 k-points, 3 steps) on 4 vCPUs (AMD EPYC).", "VASP, LAK single point with band energies (4 atoms, 686 k-points, bands at 78 k-points): 1.7 min on 4 vCPUs (AMD EPYC).", "Together these used 39 vCPU-minutes."]}}